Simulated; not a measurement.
{"formula": "SrP2O6", "space_group": "P2_1/c", "property": "band gap", "method": {"name": "HSE06, without phonons or spin–orbit coupling, but for the values that name the coupling", "program": "dft"}, "caution": "The crystal's structure or ground state is in some doubt; see the notes after the results.", "structure": {"cell": {"a": 4.505, "b": 10.923, "c": 10.41, "beta": 91.67}, "sites": [["Sr", "4e", 0.0294, 0.1926, 0.0138], ["P", "4e", 0.0698, 0.5125, 0.7834], ["P", "4e", 0.4358, 0.6519, 0.2071], ["O", "4e", 0.0175, 0.121, 0.6431], ["O", "4e", 0.0411, 0.5141, 0.6398], ["O", "4e", 0.1012, 0.6109, 0.1693], ["O", "4e", 0.395, 0.0279, 0.3306], ["O", "4e", 0.4695, 0.6732, 0.348], ["O", "4e", 0.4985, 0.2485, 0.8858]], "relaxed_in": "r²SCAN", "starting_structure": "a calculated one from the Materials Project"}, "values": {"band_gap_eV": 7.48, "gap_type": "direct", "valence_top_at": "Γ", "conduction_bottom_at": "Γ", "least_direct_gap_eV": 7.48, "band_gap_with_spin_orbit_eV": 7.48}, "measured": ["Measured on Sr(PO3)2 (amorphous): optical gap 6.8 eV (VUV transmission edge)."], "ground_state": {"method": "r²SCAN", "program": "dft", "energy_above_hull_meV_per_atom": 7, "band_gap_eV": 6.32, "magnetic_order": "none"}, "notes_on_the_results": {"notes": ["Spin–orbit coupling doesn't change the gap in r²SCAN on this structure, and so is taken not to change HSE06's.", "The remaining notes are on the crystal's structure and ground state.", "The crystal lies 7 meV per atom above another structure of this formula, a measured one (COD 8104077) in space group P2_1/c too but with its atoms arranged differently."], "on_the_method": {"known_error": "In our tests on 19 crystals other than halides to which it gave over 6 eV, HSE06 missed the measured gap, mostly an edge of absorption, by 0.65 eV on average, and was usually too narrow."}}, "run_times": {"this_property": ["HSE06 single point with band energies (36 atoms, 12 k-points, bands at 4 k-points): 36 s on 16 vCPUs (AMD EPYC).", "r²SCAN+SOC single point with band energies (36 atoms, 20 k-points, with a search for the band edges over many further k-points): 39 s on 16 vCPUs (AMD EPYC).", "Together these used 20 vCPU-minutes.", "Of these, the runs added for a study of the band edges with spin–orbit coupling (methods run: r²SCAN+SOC) used 10 vCPU-minutes.", "A calculation may also rest on runs that weren't added for it."]}}